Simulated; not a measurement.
{"defect": "a vacancy of O", "passivant": "F", "place": "0.2 Å into the amorphous InGaZn₄O₇ from interface 2, amorphous InGaZn₄O₇ over amorphous Al₂O₃", "stack": "amorphous Al₂O₃ on amorphous InGaZn₄O₇", "series": ["the passivants of one O vacancy (at O113, a vacancy of O) in a stack of amorphous Al₂O₃ on amorphous InGaZn₄O₇, by the passivant"], "model": "The clean cell has 273 atoms and is 11.0 × 11.0 Å in the plane. It repeats 14 Å of amorphous InGaZn₄O₇ and 11 Å of amorphous Al₂O₃, with no vacuum. The periodic stack has 14 Å of amorphous InGaZn₄O₇ and 11 Å of amorphous Al₂O₃, with two abrupt interfaces and no hydrogen. Both glasses were melted and quenched together, with walls to keep their cations from mixing, on the learned potential NEP89, and then annealed on the learned potential PET-MAD, while a restraint kept the layers from polarising along the normal. This one was chosen from 10 that r²SCAN relaxed, by their energies, gaps, built-in fields and odd coordinations. r²SCAN aged it by keeping whichever of 490 local disturbances lowered it, and relaxed its atoms and its period at a fixed area. The disorder of so small a cell leaves a built-in field of about 0.6 V/nm in the amorphous Al₂O₃, in r²SCAN. It is one model of many possible local structures.", "method": "Plane-wave PAW DFT in our DFT code, with waves that fade out about a cutoff of 510 eV and end at 561, the one k-point (¼, ¼, ¼) and 0.01 eV of Gaussian smearing. The meta-GGA r²SCAN and the screened hybrid HSE06 each relaxed all the atoms, at a fixed lattice. The learned potential PET-MAD, which knows no charge, relaxed 52 starts of the bare defect and 44 with the passivant, and proposed their forms. Rough neutral single points, and then the relaxed states' orbitals, suggested which charges could be stable with the Fermi level between about -0.3 and 4.1 eV on HSE06's scale below. No charge past ±4 was tried, nor past ±2 in a cell that differs from the clean one only by an O atom or an added H. r²SCAN relaxed the likeliest forms, and any that were built by rule, with the charge +2, +1, 0, −1 or −2 when bare and +1 or 0 with the passivant. In each charge that the bare defect or the passivated one held, it also relaxed any new form among the lowest two that another learned potential found from those forms and 32 or more distortions. For the bare and the passivated defect that search had two rounds, whose starts and forms are counted together, repeats included. The second had more and other distortions, and handed up to twice as many forms to r²SCAN. HSE06 relaxed the lowest of them, and further starts. Each charge's lowest state was then solved again with a free spin and a search for lower electronic states. A charge counts only if it stays at the defect, and its periodic images are removed by this study's own solution of Komsa and Pasquarello's model for layered dielectrics. The single points are only of the charges that HSE06 holds. So small a cell can't show a shallow level. A layer's band edges are calculated apart, in the same functional on a k-mesh, and lined up by the potential at its inner atoms. They are the bulk material's, and lack a thin layer's confinement, though a monolayer's are those of the lone sheet. A crystal's have r²SCAN's shift from spin–orbit coupling, which nothing else has, and a glass's lie in the tails of its bands. No energy has vibrations or temperature.", "known_errors": "Against 10 measured activation energies of H₂'s reaction with dangling bonds and of the H's loss, with zero-point terms, HSE06 was 0.35 eV off on average (16% of their size). That missed our marks, but beat predicting no change between like cases. The others' mean misses were: HISS 0.36 eV (17%), r²SCAN 0.39 eV (18%). At the Si and Ge of a channel, its barriers counted from H₂ in the gas were on average 0.33 eV too low (21%), and its energies to free an H atom 0.48 eV too high (18%). Some of the measured barriers count from H₂ dissolved in the oxide, which could move that first error by 0.1 eV (6%) either way. Those are all in Si, SiGe, SiC or SiO₂, and no other material's, passivant's or step's energy was checked. r²SCAN's anharmonic X–H stretches were on average 2.6% from 12 measured ones, some of them on free surfaces. That failed our check, as it did no better between like cases than predicting no change. Against 10 measured levels of dangling bonds at Si and SiC under SiO₂, HSE06 was 0.58 eV off on average (28% of the gap). That failed our check, as it did no better between like cases than predicting no change. On Si its +1/0 levels were on average 0.31 eV too low (28%), and its 0/−1 levels 0.13 eV too high (12%). On SiC those of a C adatom over a second-layer C, which may not be the measured centre, were 2.01 eV too high (62%). Against 46 measured levels of main-group defects in bulk crystals, placed in the middle of such stacks' channels, HSE06 gave a value for 43, and was 0.13 eV off on average (7% of the gap). That missed our marks, but beat predicting no change between like cases. Against 24 measured levels of transition metals placed likewise, HSE06 was 0.18 eV off on average (13% of the gap). That passed our check. Against 9 measured levels in insulators, which are less surely assigned, HSE06 gave a value for 7, and was 0.54 eV off on average (8% of the insulator's calculated gap), mostly too low. That missed our marks, but beat predicting no change between like cases. Against 36 measured valence offsets at insulators, HSE06 was 0.73 eV off on average (36% of their size), mostly too low. That missed our marks, but beat predicting no change between like cases. HSE06's isotropic hyperfine couplings were a median of 22% from 9 measured ones. That missed our marks, but beat predicting no change between like cases. A 4×4 k-mesh moved r²SCAN's formation energies of seven defects by up to 0.03 eV (about 1%) in a stack on Si that is 12 Å wide, and a Si vacancy's by 0.18 eV (about 5%) in one of 11 Å. The search for forms had one round unless the method says two, and it can miss a lower one, above all in a glass. After one round, a harder search put some charge over 0.1 eV lower in r²SCAN in 18 of 70 random defects, by 0.55 eV on average (19% of those formation energies) and up to 1.3. After two, a third round did so in 8 of 50 others, by 0.47 eV on average (23% of those formation energies) and up to 1.0. A state with fewer than two unpaired electrons had our DFT code's light search for lower electronic states, and its standard one lowered none of 180 such states. In 139 defects, VASP's r²SCAN levels on the same structures differed by 0.02 eV on average (0.8% of the first layer's HSE06 gap). In 73 cases drawn at random, a wider search from another seed found a passivated form over 0.1 eV lower in r²SCAN for 21, by up to 3.44 eV (74% of its binding energy). In 69 cases, VASP's r²SCAN binding energy on the same structures differed by 0.03 eV on average (0.5%).", "notes": ["The lone interstitial: In HSE06's charge −1 it brings the new bonds In18–F274 and Zn41–F274. Charge +1 is lower in part of the gap, with holes in a new bond between two of the stack's anions beside the F. At the valence edge only the ion is used, since such a glass can trap holes in that way by itself.", "Bare: No vacancy was annealed. An ionic glass can close up around an ionised one, so charge +2 may reach lower forms, which would raise its levels. In two bulk cells of amorphous IGZO, anneals gained 0.5 to 0.9 eV, though much of that may have been the glass's own ageing.", "Bare: A level within about 1 eV of an edge of amorphous InGaZn₄O₇ may be that of a carrier which the glass traps by itself, beside the defect.", "Bare: At a level outside the gap of amorphous InGaZn₄O₇, one of the two charges would in time give its carrier to those bands. It stays at the defect here, since this thin cell's gap is wider or its own atoms hold it.", "With the passivant: In HSE06 these atoms have left their sites in the clean stack, by up to 1.8 Å: in charge +1, O242. The energies and levels of such a charge include that rearrangement.", "With the passivant: Other charges were tried only in r²SCAN, which gave none that HSE06 took up. This cell can't show a shallow level."], "conventions": "Edges, levels and orbitals count from each functional's own valence edge of amorphous InGaZn₄O₇, where that layer comes nearest to the bare defect, though a lone interstitial inside that layer counts from the edge at its own place. A built-in field makes that edge vary with depth, which moves any energy that changes the charge. A binding energy is what it takes to remove the passivant, and a reaction energy is negative where passivation gives energy off. An energy at an edge or at mid-gap has the Fermi level there in amorphous InGaZn₄O₇, and each defect in its lowest held charge. Atoms keep their numbers in the clean stack, added ones follow those, and z runs across the layers. Each near atom is at its periodic image nearest the defect, so a bond may cross the cell's edge. An IAO charge is an atom's charge in our DFT code's intrinsic atomic orbitals.", "band_edges_eV": {"HSE06": {"amorphous InGaZn₄O₇": {"valence": 0.0, "conduction": 2.47}, "amorphous Al₂O₃": {"valence": -0.11, "conduction": 5.33}}, "HISS": {"amorphous InGaZn₄O₇": {"valence": 0.0, "conduction": 3.4}, "amorphous Al₂O₃": {"valence": -0.2, "conduction": 6.31}}, "TASK": {"amorphous InGaZn₄O₇": {"valence": 0.0, "conduction": 2.25}, "amorphous Al₂O₃": {"valence": -0.3, "conduction": 5.82}}, "r²SCAN": {"amorphous InGaZn₄O₇": {"valence": 0.0, "conduction": 1.32}, "amorphous Al₂O₃": {"valence": -0.14, "conduction": 4.23}}}, "binding_energy_eV": {"against a free F atom": {"with both in charge +1": {"HSE06": 6.29, "HISS": 6.77, "r²SCAN": 6.39}, "at the valence edge": {"HSE06": 3.58, "HISS": 3.41, "r²SCAN": 4.68}, "at mid-gap": {"HSE06": 4.81, "HISS": 5.1, "r²SCAN": 5.34}, "at the conduction edge": {"HSE06": 5.9, "HISS": 5.78, "r²SCAN": 6.0}}, "against interstitial F, as found at one place 7.0 Å into the amorphous InGaZn₄O₇": {"at the valence edge, with that as the fluoride ion": {"HSE06": 1.89, "r²SCAN": 1.77}, "at mid-gap, with that as the fluoride ion": {"HSE06": 1.89, "r²SCAN": 1.77}, "at the conduction edge, with that as the fluoride ion": {"HSE06": 1.74, "r²SCAN": 1.77}, "at mid-gap, with that in its lowest charge, which in HSE06 is +1": {"HSE06": 1.8, "r²SCAN": 1.77}}}, "reaction_energy_at_mid-gap_eV": {"exchanging atoms with F₂ molecules": {"HSE06": -4.04, "HISS": -4.46, "r²SCAN": -4.48}, "from HF, giving off 1/2 H₂": {"HSE06": -1.13, "HISS": -1.41, "r²SCAN": -1.66}}, "effect on the gap of amorphous InGaZn₄O₇": {"bare, it has a deep level in the gap; with the passivant, it has the charge +1 across the gap, as a fixed charge or an ionised donor": ["HSE06", "HISS"], "bare, it has the charge +2 across the gap, as a fixed charge or an ionised donor; with the passivant, it has the charge +1 across the gap, as a fixed charge or an ionised donor": ["r²SCAN"]}, "lowest_held_charges_as_the_Fermi_level_rises_through_that_gap": {"bare": {"HSE06": ["+2", "0"], "HISS": ["+2", "0"], "TASK": ["+2", "0"], "r²SCAN": ["+2"]}, "passivated": {"HSE06": ["+1"], "HISS": ["+1"], "r²SCAN": ["+1"]}}, "charge_transition_levels_eV": {"bare": {"+2/+1, which are never the lowest together in HSE06": {"HSE06": 2.71, "HISS": 3.37, "TASK": 2.02, "r²SCAN": 1.71}, "+2/0": {"HSE06": 2.4, "HISS": 2.88, "TASK": 1.84, "r²SCAN": 1.54}, "+1/0, which are never the lowest together in HSE06": {"HSE06": 2.09, "HISS": 2.4, "TASK": 1.66, "r²SCAN": 1.37}}, "passivated": "No deep level was found."}, "agreement_of_the_functionals": {"spread_of_the_binding_energy_at_mid-gap": "0.53 eV, or 11% of HSE06's binding energy", "all_give_the_reaction_with_the_elements_one_sign": true, "all_give_one_effect_on_the_gap": false}, "bare_at_mid-gap_in_HSE06": [{"charge": "+2", "net_spin_moment_mu_B": 0, "atoms": [{"atom": "Al152", "bonds_angstrom": {"O221": 1.773, "O135": 1.778, "O129": 1.783, "O100": 1.953}, "bond_angles_degrees": [80.8, 92.4, 101.5, 111.7, 121.9, 144.9], "iao_charge": 1.35, "iao_charge_in_the_clean_stack": 1.29}, {"atom": "Zn58", "bonds_angstrom": {"O95": 1.833, "O242": 1.852, "O235": 1.954}, "bond_angles_degrees": [83.5, 110.4, 159.5], "iao_charge": 1.51, "iao_charge_in_the_clean_stack": 1.52}, {"atom": "In19", "bonds_angstrom": {"O271": 2.045, "O97": 2.113, "O120": 2.161, "O69": 2.163, "O212": 2.228}, "iao_charge": 1.16, "iao_charge_in_the_clean_stack": 1.16}, {"atom": "In16", "bonds_angstrom": {"O86": 2.024, "O83": 2.065, "O99": 2.144, "O97": 2.274, "O71": 2.38}, "iao_charge": 1.15, "iao_charge_in_the_clean_stack": 1.14}, {"atom": "O271", "bonds_angstrom": {"In19": 2.045, "In13": 2.095, "Zn32": 2.119}, "bond_angles_degrees": [90.4, 116.6, 130.0], "iao_charge": -0.97, "iao_charge_in_the_clean_stack": -0.96}, {"atom": "Zn60", "bonds_angstrom": {"O93": 1.943, "O110": 1.956, "O79": 1.986, "O253": 2.154}, "bond_angles_degrees": [83.0, 83.8, 108.6, 112.9, 125.0, 125.7], "iao_charge": 1.47, "iao_charge_in_the_clean_stack": 1.47}, {"atom": "O80", "bonds_angstrom": {"Ga7": 1.857, "Zn37": 1.933, "Zn66": 1.957}, "bond_angles_degrees": [110.9, 115.5, 133.5], "iao_charge": -1.15, "iao_charge_in_the_clean_stack": -1.16}], "distances_across_the_defect_angstrom": {"Zn58–In19": 3.83, "Al152–Zn58": 4.34, "Al152–In19": 5.53}, "new_bonds_angstrom": {"O100–Al152": 1.95}, "broken_bonds_angstrom": {"In16–O271": 2.81, "Zn60–O80": 2.7}, "largest_move_of_a_host_atom_angstrom": {"within 5 Å": 1.32, "beyond": 0.25}, "included_correction_for_periodic_images_eV": 0.25}], "passivated_in_HSE06": [{"charge": "+1", "net_spin_moment_mu_B": 0, "atoms": [{"atom": "F274", "bonds_angstrom": {"In19": 2.102, "In20": 2.142}, "bond_angles_degrees": [106.4], "iao_charge": -0.54}, {"atom": "In16", "bonds_angstrom": {"O86": 2.038, "O83": 2.064, "O99": 2.141, "O97": 2.204, "O71": 2.446}, "iao_charge": 1.15, "iao_charge_in_the_clean_stack": 1.14}, {"atom": "O271", "bonds_angstrom": {"In19": 2.025, "In13": 2.074, "Zn32": 2.075}, "bond_angles_degrees": [93.5, 122.2, 126.6], "iao_charge": -0.96, "iao_charge_in_the_clean_stack": -0.96}, {"atom": "In19", "bonds_angstrom": {"O271": 2.025, "O120": 2.084, "F274": 2.102, "O97": 2.136, "O69": 2.138}, "iao_charge": 1.2, "iao_charge_in_the_clean_stack": 1.16}, {"atom": "O212", "bonds_angstrom": {"Al175": 1.895, "Ga7": 1.917, "Zn58": 2.06, "Zn29": 2.214}, "bond_angles_degrees": [87.0, 93.0, 98.3, 106.6, 130.9, 133.3], "iao_charge": -1.03, "iao_charge_in_the_clean_stack": -0.87}, {"atom": "In20", "bonds_angstrom": {"O139": 2.125, "F274": 2.142, "O109": 2.145, "O240": 2.229, "O226": 2.239, "O120": 2.441}, "iao_charge": 1.27, "iao_charge_in_the_clean_stack": 1.25}, {"atom": "O135", "bonds_angstrom": {"Al152": 1.807, "Al169": 1.831, "Al154": 1.867}, "bond_angles_degrees": [91.9, 112.3, 124.7], "iao_charge": -0.89, "iao_charge_in_the_clean_stack": -0.89}, {"atom": "Zn43", "bonds_angstrom": {"O95": 1.88, "O217": 1.895, "O235": 2.122, "O117": 2.221}, "bond_angles_degrees": [76.4, 80.1, 94.6, 99.5, 103.1, 160.7], "iao_charge": 1.51, "iao_charge_in_the_clean_stack": 1.5}], "new_bonds_angstrom": {"In19–F274": 2.1, "In20–F274": 2.14, "Zn29–O212": 2.21, "Zn43–O235": 2.12, "Zn58–O212": 2.06, "O130–Al145": 1.96, "O135–Al169": 1.83, "Al152–O242": 1.74, "Al170–O198": 1.85, "Al175–O214": 1.85, "Al193–O236": 2.02}, "broken_bonds_angstrom": {"In16–O271": 2.89, "In19–O212": 3.83, "In20–O135": 2.7, "Zn43–O89": 3.22, "Zn43–O141": 2.7, "Zn60–O80": 2.89, "O126–Al145": 2.33, "Al169–O198": 3.09, "Al170–O242": 3.86, "Al173–O201": 2.62, "Al184–O235": 2.59, "Al191–O214": 2.97}, "largest_move_of_a_host_atom_angstrom": {"within 5 Å": 1.78, "beyond": 0.72}, "included_correction_for_periodic_images_eV": 0.04, "near_atoms_angstrom": {"F274": [0.0, 0.0, 0.0], "In19": [0.2, -1.22, 1.7], "In20": [1.75, 1.24, -0.06], "O242": [-1.17, -1.7, -1.47], "O135": [0.51, 0.85, -2.43], "O120": [2.19, -0.76, 1.28], "O226": [0.12, 2.68, 0.47], "O97": [-1.05, 0.32, 2.49], "Zn59": [-1.41, 1.89, 1.39], "Zn58": [-2.61, -0.72, -0.55], "Al152": [-0.3, -0.76, -2.64], "O95": [-2.88, 0.94, 0.41], "O109": [3.05, 0.16, -1.39], "O69": [0.8, -3.17, 1.06], "O129": [1.31, -1.42, -3.07], "Al169": [2.13, 0.17, -2.94], "O139": [2.54, 1.98, 1.76], "O212": [-2.96, -2.65, 0.07], "Zn43": [-3.31, 1.86, -1.17], "O271": [-0.09, -2.07, 3.52], "O235": [-3.39, 0.11, -2.36], "Al154": [0.06, 2.39, -3.38], "Al175": [-2.19, -3.21, -1.57], "O240": [2.77, 3.13, -0.65], "In16": [-2.58, -0.62, 3.77], "Zn32": [0.41, -3.97, 2.85], "Ga7": [-3.01, -3.49, 1.79], "O83": [-3.69, -2.0, 2.71], "O86": [-1.28, 0.03, 5.2], "O99": [-3.97, 0.98, 3.47], "In13": [0.56, -1.33, 5.34], "O217": [-3.96, 3.21, -2.34], "O117": [5.49, 1.51, -1.2], "Zn29": [-5.01, -3.15, -0.59], "O71": [-4.05, -0.94, 5.71]}}], "higher_forms_with_the_passivant": {"charge +1": {"r²SCAN": [{"eV_higher": 0.3, "net_spin_moment_mu_B": 0, "new_bonds_angstrom": {"Al152–F274": 1.78}}, {"eV_higher": 0.38, "net_spin_moment_mu_B": 0, "new_bonds_angstrom": {"In19–F274": 2.2, "In20–F274": 2.39, "Zn58–F274": 2.06, "O100–Al152": 1.98}, "broken_bonds_angstrom": {"In20–O139": 2.96}}, {"eV_higher": 0.71, "net_spin_moment_mu_B": 0, "new_bonds_angstrom": {"In19–F274": 2.18, "Zn58–F274": 2.03, "O135–Al169": 1.77, "Al152–O225": 1.84, "Al152–O263": 1.78, "Al170–O198": 2.07, "Al193–O236": 1.8}, "broken_bonds_angstrom": {"O135–Al152": 3.2, "Al151–O225": 2.51, "Al169–O198": 3.06, "Al193–O263": 2.53}}]}}, "charges_tried_and_not_held_with_the_passivant": {"r²SCAN": {"0": "an electron lay in the stack's own empty states, wholly or in part"}}, "run_times": ["r²SCAN relaxation in our DFT code, 42 runs (272 to 274 atoms): 41 to 583 s each on 16 vCPUs (AMD EPYC, Intel Xeon).", "search of the defect's forms with the learned potential PET-MAD, 6 runs (272 to 274 atoms): 180 to 514 s each on 16 vCPUs (AMD EPYC, Intel Xeon).", "r²SCAN single point with a search for lower states in our DFT code, 7 runs (272 to 274 atoms): 125 to 315 s each on 16 vCPUs (AMD EPYC, Intel Xeon).", "r²SCAN rough single points on the proposed forms in our DFT code, 13 runs (272 to 274 atoms): 39 to 344 s each on 16 vCPUs (AMD EPYC, Intel Xeon).", "relaxations with a learned potential, and not DFT, 10 runs (272 to 274 atoms): 8 to 22 s each on one shared H100.", "HSE06 relaxation in our DFT code, 2 runs (273 to 274 atoms): 400 to 564 s each on 16 vCPUs (AMD EPYC).", "HSE06 single point with a search for lower states in our DFT code (273 atoms): 607 s on 32 vCPUs (AMD EPYC).", "HSE06 relaxation in our DFT code, 4 runs (272 to 274 atoms): 21 to 38 s each on one H100.", "HSE06 relaxation in our DFT code, 4 runs (272 to 273 atoms): 21 to 36 s each on one H200.", "HSE06 single point with a search for lower states in our DFT code, 5 runs (272 to 274 atoms): 37 to 44 s each on one H200.", "HSE06 single point with a search for lower states in our DFT code, 2 runs (272 to 274 atoms): 39 to 41 s each on one H100.", "HISS single point with a search for lower states in our DFT code, 2 runs (272 to 273 atoms): 52 s each on one H200.", "HISS single point with a search for lower states in our DFT code (273 atoms): 625 s on 32 vCPUs (AMD EPYC).", "HISS single point with a search for lower states in our DFT code, 2 runs (272 atoms): 59 to 62 s each on one H100.", "TASK single point with a search for lower states in our DFT code, 4 runs (272 to 273 atoms): 135 to 240 s each on 16 vCPUs (AMD EPYC).", "HSE06 relaxation in our DFT code (274 atoms): 873 s on 32 vCPUs (AMD EPYC)."]}